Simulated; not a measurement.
{"formula": "Na2Li3IrO6", "space_group": "C2/m", "property": "Mössbauer parameters", "of": {"nucleus": "193Ir"}, "method": {"name": "r²SCAN", "program": "dft", "known_error": "These runs use the DFT code's usual PAW data, as the ground state did."}, "notes": ["The hyperfine field rests on the calculated magnetic order, leaves out its orbital and dipolar parts, which can be as large, and isn't given as a value. It has hardly been tested at this nucleus, and may be several times off.", "Spin–orbit coupling is left out, which can move the gradients at and beside Ir. In our tests it moved some heavy elements' by next to nothing, and Bi's in Bi₂Se₃ by over half.", "The gradients are those of the magnetic state, whose order, uneven filling of the orbitals or slight distortion can give a site a gradient or an asymmetry that the structure's symmetry forbids.", "The gradient at Ir depends on how its open d shell is filled, which spin–orbit coupling, left out here, can change. In our tests on four salts of Fe with nearly degenerate d orbitals, the splittings were mostly 1.6 to 3 times too large.", "The remaining notes are on the crystal's structure and ground state.", "Without a U, r²SCAN can turn an insulating oxide or halide with moments into a metal.", "The magnetic orders were compared without spin–orbit coupling, which is strong on Ir, and can change which is lowest.", "r²SCAN can give a metal moments that are too large, or that the real one lacks, and can choose the wrong order."], "values": {"sites": {"Ir": {"isomer_shift_mm_per_s": 1.65, "quadrupole_splitting_mm_per_s": 1.43, "Vzz_1e21_V_per_m2": 9.29, "asymmetry": 0.05, "Vzz_axis": "at 47° to its shortest bond (to O)", "contact_hyperfine_field_T": null}}}, "structure": {"cell": {"a": 5.417, "b": 9.571, "c": 5.056, "beta": 110.89}, "sites": [["Na", "4g", 0, 0.17, 0], ["Li", "2c", 0, 0, 0.5], ["Li", "4h", 0, 0.3513, 0.5], ["Ir", "2b", 0, 0.5, 0], ["O", "4i", 0.2899, 0, 0.2323], ["O", "8j", 0.219, 0.361, 0.2456]], "relaxed_in": "r²SCAN", "starting_structure": "a calculated one from the Alexandria database"}, "ground_state": {"method": "r²SCAN", "program": "dft", "energy_above_hull_meV_per_atom": 47, "magnetic_order": "ferromagnetic"}, "notes_on_the_results": {"notes": ["The parameters are for atoms at rest. Velocities are for the γ ray of 73 keV. The splitting has the sign of eQVzz, for the ground level's tabulated quadrupole moment Q of +751 mb (Stone, IAEA, INDC(NDS)-0833, 2021).", "At Ir the calculation gives a contact hyperfine field of −64.1 T, counted as positive along the crystal's net spin moment.", "By Löwdin's projections in the DFT code, Ir's d orbitals hold 6.48 electrons, and dxy + dx²−y² − (dxz + dyz)/2 − dz² is +0.14, with z along the axis of Vzz. These counts move charge from anions to cations, so they compare only between sites with like neighbours, and to about 0.03 electron. A positive imbalance makes Vzz more positive, but uneven p orbitals, which aren't counted, often outweigh it.", "The isomer shift is against Ir metal, from the density at the nucleus by a straight line that is fitted to the measured shifts of 7 sites. So few sites make the known error itself unsure, and five of them are complex ions, which we calculated in salts of our own choice."]}, "run_times": {"this_property": ["r²SCAN single point with electric field gradients (12 atoms, 1,617 k-points, spin-polarised): 63 s on 16 vCPUs (Intel Xeon).", "r²SCAN single point with electric field gradients on a coarser k-mesh as a check (12 atoms, 810 k-points, spin-polarised): 1.7 min on 4 vCPUs (Intel Xeon).", "r²SCAN single point (12 atoms, 864 k-points, spin-polarised): 42 s on 16 vCPUs (Intel Xeon).", "Together these used 35 vCPU-minutes."]}}